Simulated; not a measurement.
{"formula": "Cs2SrNpO6", "space_group": "Fm-3m", "property": "orbital make-up of the electronic states", "method": {"name": "r²SCAN, with Löwdin's projections of the states", "program": "our DFT code", "known_error": "In our tests on 61 crystals, our DFT code and VASP agreed within 0.05 eV on a centre and 1 point on a share nine times in ten, but another choice of orbitals often changes a share by 10 to 60% of itself, and typically moves a centre by 0.1 eV, or by 0.3 for an early metal's d and 0.7 for a metal's p."}, "notes": ["Our DFT code projects the states on free atoms' orbitals, made orthogonal by Löwdin's method, and our own script averages over energy, so counts and shares are approximate.", "A shell's centre is the mean energy of the middle 80% of its filled states, over all its element's atoms, and its marks are the means around their 10% and 90% points. Its count includes its share of the bonds, so a formally empty shell has one too.", "What a shell has below the lowest energy that is counted, as in the 2s bands of N, O and F, is left out, so its count can be short.", "Energies are from the Fermi level, and states are counted down to −12 eV, or −17 for Cs 5p. A shell may have gaps between its marks, so its centre is a mean and needn't be a level. Weight in a distant band can pull a mark far out, and the centre too.", "In reality the 5f states of Np are much changed by spin–orbit coupling and by correlation, which are left out, so their figures are only a rough guide.", "Densities of states are of both spins, and are converged to about 5%, except beside narrow peaks and in dips. Those at the Fermi level are averaged over about 0.1 eV, so beside a steep edge they take in its tail.", "The empty d shell of Cs isn't projected on, though those of Ca, Sr and Ba are. So the other atoms' figures take in part of that weight, and can read up to about a fifth higher than they would beside one of those three.", "The rest of the states lies in shells that aren't named, such as most elements' outer s, or in no orbital, as between the atoms. Most metals' empty p shells aren't projected on, so their neighbours' counts and shares take in part of that weight.", "The empty d shell of Sr is projected on for the shares, and not for the counts.", "The d shells of Sr and Np are wide enough to take in part of the neighbours' states, so their weight in the filled states and at the Fermi level can be too high.", "These states are calculated without spin–orbit coupling, which would split Cs 5p.", "The remaining notes are on the crystal's structure and ground state.", "Without a U, r²SCAN can turn an insulating oxide or halide with moments into a metal.", "r²SCAN can give a metal moments that are too large, or that the real one lacks, and can choose the wrong order."], "caution": "The crystal's structure or ground state is in some doubt; see the notes after the results.", "values": {"filled_shells": {"Cs 5p": {"electrons_per_atom": 5.9, "centre_eV": -6.47, "lower_mark_eV": -6.7, "upper_mark_eV": -5.1}, "Np 6d": {"electrons_per_atom": 1.8, "centre_eV": -3.05, "lower_mark_eV": -5.6, "upper_mark_eV": -2.5}, "Np 5f": {"electrons_per_atom": 3.5, "centre_eV": -2.06, "lower_mark_eV": -2.5, "upper_mark_eV": -1.1}, "O 2p": {"electrons_per_atom": 4.7, "centre_eV": -1.79, "lower_mark_eV": -3.2, "upper_mark_eV": -0.3}}, "states_at_the_fermi_level_per_eV_per_atom": 1.06, "mean_states_per_eV_per_atom_in_ranges_from_the_fermi_level": {"−1.5 to 0 eV": 0.73, "−0.3 to 0 eV": 0.83, "0 to 0.3 eV": 0.33, "0 to 1.5 eV": 0.2}, "shares_at_the_fermi_level_percent": {"O 2p": 83, "Np 5f": 7, "Sr 4d": 1, "the rest": 9}, "states_at_the_fermi_level_per_eV_per_atom_of_its_element": {"Sr 4d": 0.14, "Np 6d": 0.001, "Np 5f": 0.72, "O 2p": 1.46}}, "structure": {"cell": {"a": 9.04}, "sites": [["Cs", "8c", 0.25, 0.25, 0.25], ["Sr", "4a", 0, 0, 0], ["Np", "4b", 0.5, 0.5, 0.5], ["O", "24e", 0.2795, 0, 0]], "relaxed_in": "r²SCAN", "starting_structure": "a calculated one from the Alexandria database"}, "ground_state": {"method": "r²SCAN", "program": "our DFT code", "energy_above_hull_meV_per_atom": 95, "magnetic_order": "ferromagnetic", "kind_of_order_is_decided_in_this_method": false}, "notes_on_the_results": {"notes": ["Within 1.5 eV of the Fermi level the density of states, per eV and atom and averaged over about 0.1 eV, is highest (1.97) at −0.35 eV. It stays above half of that from −0.78 to −0.23 eV. Unaveraged, it is under 0.002, as in a gap or a very light band, from about +0.07 to +1.32 eV.", "The remaining notes are on the crystal's structure and ground state.", "The magnetic order is undecided, since the lowest states are too close to rank with confidence.", "Spin–orbit coupling takes the ground state's density of states at the Fermi level from 1.06 to 0.79 per eV per atom. So large a change may come from a sharp peak, and is then unreliable."]}, "run_times": {"this_property": ["Our DFT code, r²SCAN single point with density of states, 2 runs (10 atoms, 7×7×7 k-mesh, 13×13×13 k-mesh for the density of states, spin-polarised): 26 to 34 s each on 16 vCPUs (Intel Xeon).", "Of these, the runs added for the analysis of the shells (methods run: r²SCAN) used 6.9 vCPU-minutes.", "Of these, the runs added for the analysis of the Fermi level (methods run: r²SCAN) used 9.1 vCPU-minutes.", "A calculation may also rest on runs that weren't added for it."]}}